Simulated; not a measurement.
{"formula": "Y2RuGe", "space_group": "P2_1/m", "property": "band gap", "method": {"name": "HSE06, without phonons or spin–orbit coupling", "program": "dft", "known_error": "In our tests HSE06 closed several narrow gaps, of up to 0.3 eV, and an optical one of 0.75 eV. A zero can also be false where the real crystal has a lower symmetry."}, "structure": {"cell": {"a": 6.019, "b": 3.68, "c": 8.454, "beta": 108.06}, "sites": [["Y", "2e", 0.2001, 0.25, 0.4175], ["Y", "2e", 0.7272, 0.25, 0.9439], ["Ru", "2e", 0.1183, 0.25, 0.7838], ["Ge", "2e", 0.6352, 0.25, 0.2838]], "relaxed_in": "r²SCAN", "starting_structure": "a calculated one from the Alexandria database"}, "values": {"band_gap_eV": 0.0}, "ground_state": {"method": "r²SCAN", "program": "dft", "energy_above_hull_meV_per_atom": 70, "band_gap_eV": 0.0, "magnetic_order": "none"}, "run_times": {"this_property": ["HSE06 single point with band energies (8 atoms, 96 k-points, bands at 15 k-points): 37 s on 16 vCPUs (AMD EPYC)."]}}